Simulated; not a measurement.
{"material": "HfO2 with Al on 6.25% of the cation sites and compensating vacancies on 1.56% of the O sites, as a (001) film at +3% biaxial strain", "series": ["Fluorite oxides with 2 Al on cation sites and 1 anion vacancy, in a cell of 32 formula units, as a (001) film at +3% strain: the host changes", "HfO2 with 2 Al on cation sites and 1 anion vacancy, in a cell of 32 formula units, as a (001) film: the strain changes", "HfO2 with 2 X on cation sites and 1 anion vacancy, in a cell of 32 formula units, as a (001) film at +3% strain: the element X changes"], "method": "Plane-wave PAW DFT in our DFT code, with static nuclei, in a neutral periodic cell of 32 formula units, Hf30Al2O63. Structures were searched with the learned potential PET-MAD, which also proposed the steps, and relaxed on r²SCAN+rVV10's forces at the k-point (¼, ¼, ¼). Values in r²SCAN, PBEsol and LDA are each relaxed again in that functional, on its own lattice, and HSE06's are single points on the r²SCAN+rVV10 structures. Energies, gaps and charges are taken on four k-points that include Γ, after a search for lower electronic states, which also tries spin in the main method, and in the others if the gap is narrow. A gap is between the last filled and the first empty level there, a defect's included. The smooth cutoff is centred at 570 eV, or 510 eV in HSE06. The film is a bulk cell with no surfaces, whose plane is held at this strain from the same composition's stress-free polar phase (positive is tensile). It can stretch and shear out of that plane. The polar phase's long axis is a, its polar and spacer layers alternate along b, and its polar axis is c. Space groups are those of the pure oxides. Each phase was tested for a plateau by relaxing its atoms further, towards 0.001 eV/Å, and then its cell if they moved, and any fall of over 0.5 meV per formula unit was kept. The cations are in one fixed quasi-random arrangement. Coordinations are Hoppe's effective ones, with their weighted bond lengths. PET-MAD tried each compensating vacancy or guest anion on each site in turn, separately in each stress-free phase. The search for the tetragonal phase leans against forms in which Hf and Zr lose their eighth bond, and of two searches for a sevenfold phase, one that keeps it whole is preferred to one that half collapses. Each rival phase is clamped to the same plane, in the lowest of the orientations that fit it best. The polar phase has the film's named orientation, and is listed again in its own lowest one, which is the fair match for its rivals. Lattices are in the first one's axes. The orientations that are tried follow the pure phase's shape and symmetry, so with dopants or vacancies an untried one can lie lower. The other methods keep the main one's orientations, which needn't be their lowest, as the functionals differ in how far they favour a denser one. A phase that wasn't found may last in an orientation that fits less well. Two cells' levels are lined up by the mean electrostatic potential at their O atoms. There is no vibrational, surface or interface energy.", "known_errors": ["The checks against measurements give mean differences, for r²SCAN+rVV10 unless another method is named. Our marks were set beforehand. A value's is in brackets, and changes between compositions or stresses have to be within 50% of their size, with 80% going the right way.", "The polar phase's lattice constants, against measured ones of HfO2 with Ce, Y or Zr and of ZrO2: 0.6% off on 16 values (mark 1%). This met our marks.", "The HSE06 gap, against a film of Hf0.5Zr0.5O2: 6% too high on 1 value (mark 10%). This met our marks.", "The tetragonal phase's energy over the monoclinic's at 0 K, against the heats of that change in hot HfO2 and ZrO2: 28% too high on 2 values (mark 30%); the change is 98% off. This missed our marks.", "Whether the dopants with which one lab found a high remanent polarisation (Y, La, Sr, Ba, Nd, Sm and Er) favour polar over monoclinic HfO2, at 6.25%, more than those with a low one (Al, Ga, In, Mg, Co and Ni): 42 of 42 pairs go the right way. This met our marks. The order within either group wasn't tested.", "Which way HfO2's phases move with more Y, Sr, Ba, Mg or Ce, against experiment: 5 of 6 go the right way. This met our marks. The wrong one is Mg's.", "Other dopants weren't checked, nor the effects of vacancies or strain.", "VASP's r²SCAN+rVV10 differs by 6% on 23 energies (of 36 meV per formula unit on average).", "In undoped crystals, on 33 energies (of 47 meV per formula unit on average), the differences from the RPA are 6% for r²SCAN+rVV10, 33% for r²SCAN, 13% for PBEsol, 35% for LDA and 50% for HSE06.", "A doped cell's stress-free phases are searched twice, the second time harder. So a lower form may remain.", "Another quasi-random arrangement of the dopants changed 84 energies between phases by 24% on average, and 28 meV per formula unit at most."], "doubts": ["Some of these results are doubtful; see the notes after them."], "energy_over_the_monoclinic_phase_meV_per_formula_unit": {"antipolar orthorhombic (Pbca)": {"r²SCAN+rVV10": 101.9, "r²SCAN": 127.0, "PBEsol": 116.0, "LDA": 102.3, "HSE06": 132.9, "methods_agree_on_the_sign": "yes"}, "tetragonal (P4₂/nmc)": {"r²SCAN+rVV10": 112.0, "LDA": 119.8, "HSE06": 119.4, "methods_agree_on_the_sign": "yes among these, but there is no value in r²SCAN and PBEsol"}, "best-oriented polar": {"r²SCAN+rVV10": 75.9, "r²SCAN": 86.4, "PBEsol": 91.9, "LDA": 86.6, "HSE06": 92.3, "methods_agree_on_the_sign": "yes"}}, "lowest_of_these": {"r²SCAN+rVV10": "monoclinic", "r²SCAN": "monoclinic", "PBEsol": "monoclinic", "LDA": "monoclinic", "HSE06": "monoclinic"}, "phases": {"polar orthorhombic (Pca2₁)": {"search": "PET-MAD relaxed 1 start, of which 0 kept this phase, and r²SCAN+rVV10 refined 1.", "not_found": "In r²SCAN+rVV10 it relaxed to a structure nearer to the monoclinic phase. It ended 0.13 Å rms from the pure monoclinic phase, with 0 atoms over 0.7 Å from its sites, and 16% of the way to the Pbcn phase. That end lies at +35.2 meV per formula unit from the monoclinic phase."}, "monoclinic (P2₁/c)": {"search": "PET-MAD relaxed 18 starts, of which 18 kept this phase, and r²SCAN+rVV10 refined 2.", "r²SCAN+rVV10": {"a_b_c_A": [5.379, 5.148, 5.064], "angles_deg": [90.2, 99.5, 90.0], "volume_per_cation_site_A3": 34.58, "by_element": {"Al": {"coordination": 5.0, "bond_A": 1.919, "bader_charge_e": 2.59}, "Hf": {"coordination": 6.5, "bond_A": 2.121, "bader_charge_e": 2.72}, "O": {"coordination": 3.3, "bond_A": 2.11, "bader_charge_e": -1.38}}, "mean_stress_in_the_plane_GPa": 4.3}, "r²SCAN": {"a_b_c_A": [5.401, 5.161, 5.079], "angles_deg": [90.3, 99.6, 90.0]}, "PBEsol": {"a_b_c_A": [5.375, 5.148, 5.066], "angles_deg": [90.2, 99.8, 90.0]}, "LDA": {"a_b_c_A": [5.322, 5.107, 5.02], "angles_deg": [90.2, 99.8, 90.0]}, "gap_eV": {"r²SCAN+rVV10": 4.57, "r²SCAN": 4.62, "PBEsol": 3.99, "LDA": 3.92, "HSE06": 5.71}, "lowest_sites_found": [{"what": "anion vacancy", "bonded_sites": ["Al", "Hf", "Hf"], "nearest_dopant_A": 2.1}]}, "antipolar orthorhombic (Pbca)": {"search": "PET-MAD relaxed 17 starts, of which 17 kept this phase, and r²SCAN+rVV10 refined 1.", "r²SCAN+rVV10": {"a_b_c_A": [5.379, 5.148, 4.861], "angles_deg": [90.7, 90.3, 90.0], "volume_per_cation_site_A3": 33.65, "by_element": {"Al": {"coordination": 4.8, "bond_A": 1.921, "bader_charge_e": 2.59}, "Hf": {"coordination": 6.6, "bond_A": 2.146, "bader_charge_e": 2.73}, "O": {"coordination": 3.3, "bond_A": 2.129, "bader_charge_e": -1.38}}, "mean_stress_in_the_plane_GPa": 11.4}, "r²SCAN": {"a_b_c_A": [5.401, 5.161, 4.879], "angles_deg": [90.8, 90.3, 90.0]}, "PBEsol": {"a_b_c_A": [5.375, 5.148, 4.862], "angles_deg": [90.7, 90.2, 90.0]}, "LDA": {"a_b_c_A": [5.322, 5.107, 4.816], "angles_deg": [90.6, 90.2, 90.0]}, "gap_eV": {"r²SCAN+rVV10": 4.26, "r²SCAN": 4.33, "PBEsol": 3.79, "LDA": 3.73, "HSE06": 5.38}, "lowest_sites_found": [{"what": "anion vacancy", "bonded_sites": ["Al", "Hf", "Hf", "Hf"], "nearest_dopant_A": 2.2}]}, "tetragonal (P4₂/nmc)": {"search": "PET-MAD relaxed 25 starts, of which 24 kept this phase, and r²SCAN+rVV10 refined 1.", "r²SCAN+rVV10": {"a_b_c_A": [5.379, 5.148, 4.988], "angles_deg": [91.0, 88.1, 90.0], "volume_per_cation_site_A3": 34.51, "by_element": {"Al": {"coordination": 4.3, "bond_A": 1.835, "bader_charge_e": 2.58}, "Hf": {"coordination": 6.0, "bond_A": 2.118, "bader_charge_e": 2.73}, "O": {"coordination": 3.0, "bond_A": 2.096, "bader_charge_e": -1.38}}, "mean_stress_in_the_plane_GPa": 8.0, "rms_shift_from_the_pure_phase_A": 0.36, "share_of_Hf_and_Zr_with_eight_bonds_of_those_that_vacancies_allow": 0.15}, "LDA": {"a_b_c_A": [5.322, 5.107, 4.941], "angles_deg": [91.1, 88.0, 90.0]}, "gap_eV": {"r²SCAN+rVV10": 4.61, "LDA": 4.13, "HSE06": 5.8}, "lowest_sites_found": [{"what": "anion vacancy", "bonded_sites": ["Al", "Hf", "Hf", "Hf"], "nearest_dopant_A": 2.1}]}, "non-polar orthorhombic (Pbcn)": {"search": "PET-MAD relaxed 2 starts, of which 0 kept this phase, and r²SCAN+rVV10 refined 1.", "not_found": "In r²SCAN+rVV10 it relaxed to a structure nearer to the polar phase. It ended 0.21 Å rms from the pure polar phase, with 0 atoms over 0.7 Å from its sites, and 32% of the way to the Pbcn phase. That end lies at +75.2 meV per formula unit from the monoclinic phase."}, "best-oriented polar": {"search": "PET-MAD relaxed 18 starts, of which 17 kept this phase, and r²SCAN+rVV10 refined 1.", "r²SCAN+rVV10": {"a_b_c_A": [5.379, 5.148, 4.917], "angles_deg": [90.6, 90.1, 90.0], "volume_per_cation_site_A3": 34.04, "by_element": {"Al": {"coordination": 5.1, "bond_A": 1.912, "bader_charge_e": 2.59}, "Hf": {"coordination": 6.3, "bond_A": 2.124, "bader_charge_e": 2.73}, "O": {"coordination": 3.1, "bond_A": 2.109, "bader_charge_e": -1.38}}, "mean_stress_in_the_plane_GPa": 7.6}, "r²SCAN": {"a_b_c_A": [5.401, 5.161, 4.941], "angles_deg": [90.5, 90.2, 90.0]}, "PBEsol": {"a_b_c_A": [5.375, 5.148, 4.915], "angles_deg": [90.6, 90.2, 90.0]}, "LDA": {"a_b_c_A": [5.322, 5.107, 4.865], "angles_deg": [90.7, 90.1, 90.0]}, "gap_eV": {"r²SCAN+rVV10": 4.16, "r²SCAN": 4.21, "PBEsol": 3.72, "LDA": 3.68, "HSE06": 5.31}}}, "r²SCAN+rVV10_structure_of_the_polar_start's_end": {"cell_A": [[10.759, 0.0, 0.0], [0.0, 10.296, 0.0], [-1.594, -0.066, 9.994]], "fractional_positions": {"Al": "0.0245 0.0278 0.0261; 0.2130 0.4830 0.2646", "Hf": "0.0193 0.0214 0.5022; 0.9844 0.2707 0.2704; 0.9778 0.2651 0.7851; 0.0217 0.5263 0.0038; 0.0238 0.5187 0.4996; 0.9810 0.7735 0.2774; 0.9663 0.7724 0.7719; 0.2285 0.9765 0.2788; 0.2327 0.9908 0.7663; 0.2658 0.2320 0.0170; 0.2731 0.2362 0.4925; 0.2310 0.4733 0.7747; 0.2831 0.7147 0.0143; 0.2695 0.7211 0.4967; 0.5140 0.0200 0.0056; 0.5183 0.0202 0.5036; 0.4811 0.2741 0.2803; 0.4784 0.2686 0.7794; 0.5236 0.5156 0.9989; 0.5196 0.5155 0.5027; 0.4811 0.7669 0.2829; 0.4765 0.7709 0.7753; 0.7276 0.9803 0.2797; 0.7295 0.9854 0.7800; 0.7673 0.2265 0.0026; 0.7727 0.2292 0.5026; 0.7339 0.4773 0.2767; 0.7313 0.4790 0.7778; 0.7687 0.7308 0.0047; 0.7677 0.7261 0.4995", "O": "0.1897 0.0900 0.1142; 0.1108 0.1295 0.3661; 0.1964 0.0957 0.6056; 0.1009 0.1072 0.8789; 0.0535 0.4143 0.1701; 0.1510 0.3816 0.4058; 0.0546 0.4087 0.6733; 0.1377 0.3708 0.9148; 0.2000 0.5817 0.1126; 0.1117 0.6290 0.3602; 0.1950 0.5913 0.6116; 0.1146 0.6630 0.8794; 0.0539 0.9099 0.1654; 0.1366 0.8722 0.4163; 0.0607 0.9102 0.6875; 0.4399 0.1585 0.1125; 0.3620 0.1151 0.3648; 0.4422 0.1528 0.6139; 0.3557 0.1265 0.8688; 0.2998 0.3452 0.1885; 0.4104 0.3584 0.4365; 0.3046 0.3402 0.6710; 0.3875 0.3763 0.9191; 0.4506 0.6532 0.1118; 0.3552 0.6014 0.3630; 0.4457 0.6585 0.6067; 0.3644 0.6169 0.8642; 0.3030 0.8372 0.1715; 0.3876 0.8706 0.4165; 0.3041 0.8419 0.6682; 0.3739 0.8778 0.9173; 0.6903 0.0905 0.1104; 0.6113 0.1284 0.3654; 0.6942 0.0906 0.6068; 0.6037 0.1250 0.8676; 0.5575 0.4074 0.1709; 0.6469 0.3736 0.4154; 0.5554 0.4091 0.6768; 0.6390 0.3706 0.9170; 0.6983 0.5903 0.1070; 0.6119 0.6267 0.3644; 0.6965 0.5894 0.6084; 0.6119 0.6290 0.8638; 0.5503 0.9060 0.1734; 0.6369 0.8703 0.4165; 0.5525 0.9103 0.6741; 0.6380 0.8730 0.9186; 0.9446 0.1558 0.0995; 0.8636 0.1194 0.3643; 0.9472 0.1569 0.6111; 0.8420 0.1404 0.8495; 0.8074 0.3385 0.1719; 0.8966 0.3745 0.4143; 0.8078 0.3435 0.6697; 0.8889 0.3852 0.9172; 0.9451 0.6618 0.1084; 0.8623 0.6208 0.3625; 0.9442 0.6588 0.6059; 0.8608 0.6283 0.8638; 0.8030 0.8414 0.1745; 0.8886 0.8774 0.4207; 0.7972 0.8404 0.6725; 0.9096 0.9000 0.9181"}}, "notes_on_the_results": {"doubts": ["The cell that is listed as tetragonal is so only on average. It has distorted with the cell's own period, and only 15% of the Hf and Zr that could have eight bonds keep them. An undistorted tetragonal phase would lie higher.", "In r²SCAN, the tetragonal phase distorted past our own limits for counting it as that phase. It ended 0.54 Å rms from the pure tetragonal phase, with 5 atoms over 0.7 Å from its sites, and 19% of the way to the antipolar phase.", "In PBEsol, the tetragonal phase distorted past our own limits for counting it as that phase. It ended 0.55 Å rms from the pure tetragonal phase, with 9 atoms over 0.7 Å from its sites, and 20% of the way to the antipolar phase."]}, "run_times": ["one phase's search with PET-MAD, and its r²SCAN+rVV10 relaxations in our DFT code, 10 runs (95 atoms): 638 to 3,244 s each on 4 vCPUs (AMD EPYC).", "tighter r²SCAN+rVV10 relaxations of the phases in our DFT code, 5 runs (95 atoms): 67 to 171 s each on 8 vCPUs (AMD EPYC, AMD EPYC 9755, Intel Xeon).", "one phase's r²SCAN+rVV10 relaxations in our DFT code as a clamped film, with starts and steps from PET-MAD, 6 runs (95 atoms): 175 to 295 s each on 8 vCPUs (AMD EPYC, Intel Xeon).", "r²SCAN+rVV10 single points in our DFT code, with a search for lower electronic states and Bader charges (95 atoms): 1,875 s on 8 vCPUs (Intel Xeon).", "the phases, bands and saddle relaxed again in r²SCAN, in our DFT code, with steps from PET-MAD (95 atoms): 1,087 s on 8 vCPUs (Intel Xeon).", "tighter r²SCAN relaxations of the phases in our DFT code (95 atoms): 190 s on 8 vCPUs (AMD EPYC).", "r²SCAN single points in our DFT code, with a search for lower electronic states (95 atoms): 560 s on 8 vCPUs (Intel Xeon).", "the phases, bands and saddle relaxed again in PBEsol, in our DFT code, with steps from PET-MAD (95 atoms): 1,834 s on 8 vCPUs (Intel Xeon).", "tighter PBEsol relaxations of the phases in our DFT code (95 atoms): 653 s on 8 vCPUs (Intel Xeon).", "PBEsol single points in our DFT code, with a search for lower electronic states (95 atoms): 113 s on 8 vCPUs (Intel Xeon).", "the phases, bands and saddle relaxed again in LDA, in our DFT code, with steps from PET-MAD (95 atoms): 237 s on 8 vCPUs (AMD EPYC).", "tighter LDA relaxations of the phases in our DFT code (95 atoms): 246 s on 8 vCPUs (Intel Xeon).", "LDA single points in our DFT code, with a search for lower electronic states (95 atoms): 101 s on 8 vCPUs (AMD EPYC).", "HSE06 single points in our DFT code, with a search for lower electronic states (95 atoms): 1,782 s on 16 vCPUs (Intel Xeon)."]}